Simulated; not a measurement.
{"formula": "CsBeScTe3", "space_group": "Cmcm", "property": "orbital make-up of the electronic states", "method": {"name": "r²SCAN+rVV10, with Löwdin's projections of the states", "program": "our DFT code", "known_error": "In our tests on 61 crystals, our DFT code and VASP agreed within 0.05 eV on a centre and 1 point on a share nine times in ten, but another choice of orbitals often changes a share by 10 to 60% of itself, and typically moves a centre by 0.1 eV, or by 0.3 for an early metal's d and 0.7 for a metal's p."}, "notes": ["Our DFT code projects the states on free atoms' orbitals, made orthogonal by Löwdin's method, and our own script averages over energy, so counts and shares are approximate.", "A shell's centre is the mean energy of the middle 80% of its filled states, over all its element's atoms, and its marks are the means around their 10% and 90% points. Its count includes its share of the bonds, so a formally empty shell has one too.", "Energies are from the valence-band top, and states are counted down to −17 eV. A shell may have gaps between its marks, so its centre is a mean and needn't be a level. Weight in a distant band can pull a mark far out, and the centre too.", "The shares of the highest filled and the lowest empty state are means over any states that are degenerate with them. Those within 0.3 eV can differ, since a flatter band nearby can outweigh that state.", "The rest of the states lies in shells that aren't named, such as most elements' outer s, or in no orbital, as between the atoms. Most metals' empty p shells aren't projected on, so their neighbours' counts and shares take in part of that weight.", "The empty d shell of Cs isn't projected on, so the other atoms' shares take in part of that weight.", "The d shell of Sc is wide enough to take in part of the neighbours' states, so its weight in the filled states can be too high.", "These states are calculated without spin–orbit coupling, which would split Cs 5p and Te 5p.", "The remaining notes are on the crystal's structure and ground state.", "Without spin–orbit coupling, a narrow gap in r²SCAN+rVV10 of a compound of Sb, Te, Hg or Tl can be too wide as well as too narrow.", "With spin–orbit coupling a gap in r²SCAN+rVV10 is usually too narrow, so it needn't be nearer the real one than the gap without."], "structure": {"cell": {"a": 4.149, "b": 16.803, "c": 11.096}, "sites": [["Cs", "4c", 0, 0.2588, 0.25], ["Be", "4c", 0, 0.5378, 0.25], ["Sc", "4a", 0, 0, 0], ["Te", "4c", 0, 0.9478, 0.25], ["Te", "8f", 0, 0.3847, 0.5621]], "relaxed_in": "r²SCAN+rVV10", "starting_structure": "a calculated one from the Open Quantum Materials Database"}, "values": {"filled_shells": {"Cs 5p": {"electrons_per_atom": 6.0, "centre_eV": -8.94, "lower_mark_eV": -9.3, "upper_mark_eV": -8.8}, "Sc 3d": {"electrons_per_atom": 1.7, "centre_eV": -2.38, "lower_mark_eV": null, "upper_mark_eV": -1.3}, "Te 5s": {"electrons_per_atom": 1.7, "centre_eV": -10.88, "lower_mark_eV": -11.6, "upper_mark_eV": -8.2}, "Te 5p": {"electrons_per_atom": 4.6, "centre_eV": -2.33, "lower_mark_eV": -4.1, "upper_mark_eV": -0.9}}, "shares_within_0.3_eV_of_the_valence_band_top_percent": {"Te 5p": 94, "Sc 3d": 4, "the rest": 2}, "shares_within_0.3_eV_of_the_conduction_band_bottom_percent": {"Sc 3d": 83, "Te 5p": 6, "the rest": 11}, "shares_of_the_highest_filled_state_percent": {"Te 5p": 98, "the rest": 2}, "shares_of_the_lowest_empty_state_percent": {"Sc 3d": 76, "Te 5p": 5, "Te 5s": 1, "the rest": 19}}, "ground_state": {"method": "r²SCAN+rVV10", "program": "our DFT code", "energy_above_hull_meV_per_atom": 0, "magnetic_order": "none"}, "notes_on_the_results": {"notes": ["Part of Sc 3d lies far down, among the s bands, which pull its lower mark down to −7.1 eV, so that isn't given as a value.", "The highest energy at which Cs 5p holds most of the states is −8.64 eV, and the next band begins 3.35 eV above that."]}, "run_times": {"this_property": ["Our DFT code, r²SCAN+rVV10 single point with density of states (12 atoms, 108 k-points, 980-point k-mesh for the density of states): 67 s on 16 vCPUs (Intel Xeon)."]}}